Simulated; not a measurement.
{"formula": "Ga2TiO5", "space_group": "Cmcm", "property": "Seebeck coefficient against doping and temperature", "of": {"carriers": "electrons"}, "method": {"name": "Boltzmann equation at a constant relaxation time, on HSE06's bands with spin–orbit coupling, as our own script fitted them to its levels and r²SCAN's", "program": "The DFT code and BoltzTraP2 26.3.1", "known_error": "In our only tests with gaps over 1 eV in r²SCAN, on three oxides and TiCoSb, whose gaps reach 2.2 eV, it fell short of all 14 measured coefficients, typically by a third. Our checks add no k-points between the lines that a note describes, so a value can occasionally be off by several times what they show, above all where many bands cross near an edge, as in a supercell."}, "notes": ["Each mass is that of one parabolic band with as many electrons and the same conductivity or Seebeck coefficient.", "The values without an axis are for grains of all orientations side by side.", "While one sign of carrier conducts, the coefficient depends on how the relaxation time changes with energy, and not on its length. The second set of values has scattering in proportion to the density of states, which in doped crystals missed measurements by more, nearly always falling short, and sometimes had the wrong sign.", "Doping only moves the Fermi level in the static crystal's bands, which is crude at 10²¹ per cm³. Phonon drag and polarons are left out, and whether the crystal can be so doped or so heated isn't calculated.", "The remaining notes are on the crystal's structure and ground state.", "In a wide-gap oxide of Ti, V, Nb, Ta, Mo or W, the gap in r²SCAN is typically 0 to 15% below the measured edge of absorption, by our tests."], "caution": "Some of these results are doubtful; see the notes after them.", "values": {"net_doping_per_cm3": [1e+18, 1e+19, 1e+20, 1e+21], "seebeck_coefficient_microvolt_per_K": {"300 K": [-547, -350, -166, -61], "600 K": [-656, -458, -267, -126], "900 K": [-742, -544, -349, -183]}, "seebeck_coefficient_with_scattering_by_density_of_states_microvolt_per_K": {"300 K": [-498, -302, -122, 22], "600 K": [-582, -384, -190, -19], "900 K": [-645, -447, -251, -69]}, "seebeck_coefficient_by_axis_microvolt_per_K": {"a": {"300 K": [-545, -348, -164, -81], "600 K": [-672, -475, -287, -167], "900 K": [-782, -584, -391, -228]}, "b": {"300 K": [-551, -354, -170, -51], "600 K": [-653, -455, -263, -110], "900 K": [-728, -530, -335, -163]}, "c": {"300 K": [-546, -349, -166, -56], "600 K": [-648, -450, -258, -109], "900 K": [-724, -526, -331, -159]}}, "conductivity_over_relaxation_time_1e18_per_ohm_m_s": {"300 K": [0.019, 0.19, 1.8, 13], "600 K": [0.016, 0.16, 1.5, 11], "900 K": [0.011, 0.11, 1.1, 8.8]}, "conductivity_over_relaxation_time_by_axis_1e18_per_ohm_m_s": {"a": {"300 K": [0.014, 0.14, 1.3, 9.9], "600 K": [0.012, 0.12, 1.2, 9.6], "900 K": [0.0097, 0.097, 0.95, 8.6]}, "b": {"300 K": [0.014, 0.14, 1.4, 11], "600 K": [0.012, 0.12, 1.1, 8.3], "900 K": [0.0081, 0.081, 0.79, 6.1]}, "c": {"300 K": [0.029, 0.29, 2.8, 20], "600 K": [0.023, 0.23, 2.2, 16], "900 K": [0.016, 0.15, 1.5, 12]}}, "fermi_level_above_the_conduction_band_bottom_eV": {"300 K": [-0.1, -0.04, 0.04, 0.19], "600 K": [-0.26, -0.14, -0.02, 0.15], "900 K": [-0.47, -0.29, -0.11, 0.09]}, "conductivity_mass_in_electron_masses": {"300 K": [1.5, 1.5, 1.5, 2.1], "600 K": [1.8, 1.8, 1.9, 2.5], "900 K": [2.5, 2.5, 2.6, 3.2]}, "seebeck_mass_in_electron_masses": {"300 K": [1.5, 1.5, 1.5, 2.1], "600 K": [1.8, 1.8, 1.8, 2.4], "900 K": [2.3, 2.3, 2.3, 2.7]}, "highest_power_factor_over_relaxation_time_1e10_W_per_m_K2_s": {"300 K": 5.2, "600 K": 18, "900 K": 29}, "doping_at_that_power_factor_per_cm3": {"300 K": 2e+20, "600 K": 1e+21, "900 K": 1e+21}, "seebeck_coefficient_at_that_power_factor_microvolt_per_K": {"300 K": -137, "600 K": -126, "900 K": -183}, "gap_of_these_bands_eV": 4.63}, "structure": {"cell": {"a": 3.618, "b": 9.808, "c": 9.999}, "sites": [["Ga", "8f", 0, 0.1375, 0.0577], ["Ti", "4c", 0, 0.8217, 0.25], ["O", "4c", 0, 0.2507, 0.25], ["O", "8f", 0, 0.0459, 0.6186], ["O", "8f", 0, 0.3076, 0.5751]], "relaxed_in": "r²SCAN", "starting_structure": "a calculated one from the Materials Project"}, "ground_state": {"method": "r²SCAN", "program": "dft", "energy_above_hull_meV_per_atom": 43, "magnetic_order": "none"}, "notes_on_the_results": {"notes": ["The bands are r²SCAN's, corrected by a fit to HSE06's own levels at 41 k-points. Near the edges the fit misses a point that is left out of it by about 5 meV, on average.", "The bands have a gap of 4.63 eV, against a gap of 3.40 eV in r²SCAN with spin–orbit coupling.", "Within 0.3 eV of their bottom, the conduction bands have minima at Γ (one valley), at the zone-boundary point k = (0, 1, 0) (one valley, 0.19 eV higher), at the zone-boundary point k = (0.5, 0.5, 0) (2 valleys, 0.28 eV higher) and at a point near k = (0, 0.56, 0) (2 valleys, 0.28 eV higher). Here k is in the reciprocal axes of the conventional cell. Valleys with a barrier of under 15 meV between them count as one. Where two bands cross, the interpolation can make the crossing look like a valley.", "The sums count the calculated bands' states within 1.2 eV of the band edges, with BoltzTraP2's limit on the Fermi function's argument (fd._FD_XMAX) set to 60. For the second set, our script finds the mean squared velocity at each energy in bins of 0.005 meV, on up to eight randomly shifted k-meshes.", "BoltzTraP2 interpolated the bands from 582 k-points that symmetry leaves distinct, and misses further points near the edges by about 1 meV. The crystal's lattice planes lie up to 10.0 Å apart, so each k-point near a band edge was put on a line of 12 across the zone, at right angles to those planes. As a check, the sums were repeated with lines of half as many, and with a Fourier series that is smoother from one line to the next, each time with other random shifts. That changes the given tables of Seebeck coefficients and conductivities by 3% or less, with a coefficient's size taken as at least 86 μV/K and at most 500.", "The highest power factor is sought among the dopings of 10¹⁷ to 10²¹ per cm³ that give the coefficient the carriers' own sign, and leave the Fermi level within 0.5 eV of the gap. At 600 and 900 K it is still rising at one of those limits."]}, "run_times": {"this_property": ["r²SCAN+SOC single point with band energies, 6 runs (16 atoms, 80 k-points): from 9 s (bands at 8 k-points) to 28 s (bands at 80 k-points) on 16 vCPUs (AMD EPYC), summing to 1.7 min.", "Gaussian-process model of a hybrid's correction to the bands, 3 runs: 2 s each on 4 vCPUs, summing to 6 s.", "HSE06+SOC single point with band energies, 2 runs (16 atoms, 24 k-points, light settings): 61 s (bands at 12 k-points) and 86 s (bands at 18 k-points) on 16 vCPUs (AMD EPYC).", "r²SCAN+SOC single point with band energies, 4 runs (16 atoms, 80 k-points): from 37 s (bands at 99 k-points) to 79 s (bands at 98 k-points) on 16 vCPUs (Intel Xeon), summing to 3.8 min.", "BoltzTraP2, band interpolation and Boltzmann transport, 3 runs (16 atoms, 15 bands): from 19 s (325 irreducible k-points) to 27 s (582 irreducible k-points) on 4 vCPUs (AMD EPYC), summing to 67 s.", "BoltzTraP2, band interpolation and search for valleys (16 atoms, 15 bands, 194 irreducible k-points): 3 s on 4 vCPUs (AMD EPYC).", "Together these used 2.2 vCPU-hours."]}}